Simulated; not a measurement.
{"formula": "LaCuSbO", "space_group": "P4/nmm", "property": "band gap", "method": {"name": "HSE06, without phonons or spin–orbit coupling, but for the values that name the coupling", "program": "dft", "known_error": "In our tests HSE06 closed several narrow gaps, of up to 0.3 eV, and an optical one of 0.75 eV. A zero can also be false where the real crystal has a lower symmetry."}, "notes": ["The calculation keeps the crystal's symmetry, so it could miss a gap that needs orbitals or charges to order, or atoms to pair."], "structure": {"origin_choice": 2, "cell": {"a": 4.084, "c": 9.853}, "sites": [["La", "2c", 0.25, 0.25, 0.3765], ["Cu", "2a", 0.75, 0.25, 0], ["Sb", "2c", 0.25, 0.25, 0.835], ["O", "2b", 0.75, 0.25, 0.5]], "relaxed_in": "r²SCAN", "starting_structure": "a calculated one, made by putting other elements into a structure from the Materials Project or the Crystallography Open Database and relaxing it with the learned potential PET-OMat"}, "values": {"band_gap_eV": 0.0, "band_gap_with_spin_orbit_eV": 0.0}, "ground_state": {"method": "r²SCAN", "program": "dft", "energy_above_hull_meV_per_atom": 17, "band_gap_eV": 0.0, "band_gap_with_spin_orbit_eV": 0.0, "magnetic_order": "none"}, "notes_on_the_results": {"notes": ["When HSE06 is made self-consistent with spin–orbit coupling, there is still no gap."]}, "run_times": {"this_property": ["HSE06 single point with band energies (8 atoms, 147 k-points, bands at 7 k-points): 27 s on 16 vCPUs (AMD EPYC).", "HSE06 single point (8 atoms, 147 k-points): 19 s on 16 vCPUs (AMD EPYC).", "r²SCAN+SOC single point with band energies (8 atoms, 192 k-points, with a search for the band edges over many further k-points): 12 s on 16 vCPUs (AMD EPYC).", "HSE06+SOC single point with band energies (8 atoms, 147 k-points, bands at 3 k-points): 2.0 min on 32 vCPUs (AMD EPYC).", "Together these used 81 vCPU-minutes."]}}